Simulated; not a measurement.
{"formula": "Pt5Cu3", "space_group": "P1", "property": "Bader charges", "method": {"name": "r²SCAN, with Bader's analysis of the density", "program": "our DFT code", "known_error": "In our tests on over 100 crystals, our DFT code's and VASP's mean charges of an element differed by 0.01 e in the median, and by about 0.3 e at most, in perchlorates, where our DFT code's match a calculation with all the electrons."}, "notes": ["Sites are numbered by element in the order of the structure's list, and are given only where an element's atoms differ by 0.05 e or more.", "A Bader charge is not an oxidation state: in a salt it's usually smaller, and in an alloy it also counts how the atoms share the space.", "Our own script averages the atoms' charges, and gives any maximum of the density on a bond between two like atoms of a non-metal or metalloid to those atoms.", "Electrons between the atoms, as in an electride, count as an atom's unless the density has a maximum there.", "The values leave out spin–orbit coupling."], "caution": "The crystal's structure or ground state is in some doubt; see the notes after the results.", "values": {"mean_charges_e": {"Pt": -0.24, "Cu": 0.39}, "charges_of_unlike_sites_e": {"Pt1": -0.18, "Pt2": -0.27, "Pt3": -0.3, "Pt4": -0.22, "Pt5": -0.22}, "mean_basin_volumes_Å3": {"Pt": 16.2, "Cu": 10.4}}, "structure": {"cell": {"a": 4.691, "b": 4.687, "c": 5.412, "alpha": 73.32, "beta": 89.89, "gamma": 80.47}, "sites": [["Pt", "1a", 0, 0, 0], ["Pt", "1a", 0.0026, 0.9962, 0.5054], ["Pt", "1a", 0.2594, 0.5004, 0.8655], ["Pt", "1a", 0.5022, 0.9974, 0.26], ["Pt", "1a", 0.7517, 0.5014, 0.1319], ["Cu", "1a", 0.2559, 0.4949, 0.3806], ["Cu", "1a", 0.5024, 0.0013, 0.7504], ["Cu", "1a", 0.7506, 0.4981, 0.6284]], "relaxed_in": "r²SCAN", "starting_structure": "a calculated one from the Alexandria database"}, "ground_state": {"method": "r²SCAN", "program": "our DFT code", "energy_above_hull_meV_per_atom": 38, "magnetic_order": "none"}, "notes_on_the_results": {"notes": ["The remaining notes are on the crystal's structure and ground state.", "Another structure of this formula, one from Alexandria in space group R-3m, lies 36 meV per atom below the crystal."]}, "run_times": {"this_property": ["Our DFT code, r²SCAN single point with Bader charges (8 atoms, 847 k-points): 76 s on 16 vCPUs (Intel Xeon)."]}}